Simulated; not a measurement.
{"formula": "SrCrSeO6", "space_group": "C2", "property": "magnetic ground state among collinear orders", "method": {"name": "r²SCAN", "program": "dft", "known_error": "On insulators without a U in our tests, it told rightly whether a magnet has a net moment or is an antiferromagnet in 124 of 135, missed measured ordered moments by 0.4 μB on average, and gave an order to 9 of 22 that really have none. Its competing phases and elements may have used one too. Put on one zero, their energies agreed within 0.13 meV per atom in nine of ten, but about one magnetic run in fifty ended in another state."}, "notes": ["The moments are spins alone, and a site's is that within a sphere whose radius is about 0.4 of its atom's shortest bond.", "A label such as O3 counts that element's sites, in the structure's order."], "caution": "Some of these results are doubtful; see the notes after them.", "values": {"magnetic_order": "antiferromagnetic", "kind_of_order_is_decided_in_this_method": true, "net_moment_μB_per_formula_unit": 0.0, "site_moments_μB": {"Cr": [1.6, -1.6], "O3": [0.06, -0.06]}, "list_of_orders": [{"order": "spins opposed in half of the Cr–Cr pairs at 4.91 Å and half at 5.38 Å", "energy_meV_per_magnetic_atom": -7.8}, {"order": "the ground state's order (spins opposed in half of the Cr–Cr pairs at 4.91 Å and all at 5.38 Å)", "energy_meV_per_magnetic_atom": -7.7}, {"order": "spins opposed in half of the Cr–Cr pairs at 4.91 Å and none at 5.38 Å", "energy_meV_per_magnetic_atom": -7.7}, {"order": "spins opposed in all of the Cr–Cr pairs at 4.91 Å and all at 5.38 Å", "energy_meV_per_magnetic_atom": -2.8}, {"order": "parallel spins", "energy_meV_per_magnetic_atom": 0}]}, "structure": {"cell": {"a": 5.018, "b": 8.44, "c": 5.384, "beta": 91.48}, "sites": [["Sr", "2a", 0, 0, 0], ["Cr", "2b", 0, 0.6734, 0.5], ["Se", "2b", 0, 0.33, 0.5], ["O", "4c", 0.1173, 0.4889, 0.6909], ["O", "4c", 0.1805, 0.1914, 0.6916], ["O", "4c", 0.2051, 0.8041, 0.6961]], "relaxed_in": "r²SCAN", "starting_structure": "a calculated one from the Alexandria database"}, "ground_state": {"method": "r²SCAN", "program": "dft", "energy_above_hull_meV_per_atom": 125}, "notes_on_the_results": {"notes": ["By their coarse meshes of k-points, the list's energies can be several meV off.", "Spins are opposed in half of the Cr–Cr pairs at 4.91 Å and in all at 5.02 Å. The spins form alternating (1 1 −1) layers, 3.4 Å apart.", "This is the lowest state found from eight collinear starts. The list's distances and energies, per Cr, are from rougher runs with fewer k-points, on the structure relaxed from parallel spins. With the two compared states relaxed and with the full k-points, this state lies 7.9 meV per Cr below parallel spins. The order that is lowest in the list ends 0.2 meV per Cr above this one. The list leaves out further states, from −2.6 up.", "Without a U, the gap in r²SCAN of a compound with moments on an open d shell can be several times too narrow."]}}